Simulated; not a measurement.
{"formula": "Li2LaNpO2Te2", "space_group": "P4mm", "property": "refractive index and optical absorption", "method": {"name": "r²SCAN by independent particles, moved to HSE06's gap, without excitons, local fields, phonons or spin–orbit coupling", "program": "dft", "known_error": "We have no test on magnets, and in our tests on 54 other crystals with direct gaps over 1.2 eV, it missed the refractive index measured below the gap by 3% on average."}, "notes": ["Spin–orbit coupling, which is left out, splits a partly filled f shell, and may change the gap and this spectrum markedly.", "The onsets share the error of HSE06's gap. We have no test on such magnets, and in our tests on four magnetic dioxides of actinides HSE06 missed the measured gap by 0.3 eV on average.", "The remaining notes are on the crystal's structure and ground state.", "A partly filled 5f shell has several states in r²SCAN, and a calculation can end in one that is up to 0.1 eV per atom above the lowest, with another gap and another ranking of the magnetic orders.", "The ground state's moments on neptunium are the spins alone, without the orbital moments that spin–orbit coupling brings. The real moments on neptunium, and their order, may be quite different, or they may vanish.", "r²SCAN puts the filled 5f levels of neptunium too high and the empty ones too low, so the real gap may be much wider than r²SCAN's.", "With spin–orbit coupling a gap in r²SCAN is usually too narrow, so it needn't be nearer the real one than the gap without.", "r²SCAN can choose the wrong magnetic order, or give one to a crystal that really has none."], "values": {"refractive_index_at_long_wavelengths": 2.39, "electronic_permittivity": 5.7, "refractive_index_at_589_nm": 2.55, "birefringence_at_long_wavelengths": 0.034, "birefringence_at_589_nm": 0.002, "abbe_number": null, "onset_of_direct_absorption_at_1_per_μm_eV": 2.44, "onset_above_band_gap_eV": 0.05, "onset_of_direct_absorption_at_10_per_μm_eV": 3.17, "direct_absorption_at_589_nm_per_μm": 0, "efficiency_of_an_ideal_solar_cell_0.5_μm_thick_by_direct_absorption_percent": 13.2}, "structure": {"cell": {"a": 4.18, "c": 9.666}, "sites": [["Li", "2c", 0.5, 0, 0], ["La", "1a", 0, 0, 0.3845], ["Np", "1b", 0.5, 0.5, 0.6248], ["O", "2c", 0.5, 0, 0.508], ["Te", "1a", 0, 0, 0.8182], ["Te", "1b", 0.5, 0.5, 0.1854]], "relaxed_in": "r²SCAN", "starting_structure": "a calculated one from the Open Quantum Materials Database"}, "ground_state": {"method": "r²SCAN", "program": "dft", "energy_above_hull_meV_per_atom": 29, "magnetic_order": "antiferromagnetic"}, "notes_on_the_results": {"notes": ["Every transition is moved up by 1.08 eV, which makes the least direct gap 2.43 eV, as in HSE06. The band gap in HSE06 is 2.39 eV, and without phonons nothing is absorbed between the two.", "The transition across r²SCAN's least direct gap is weak: its Kane energy 2|p|²/m is 0.13 eV, as a mean over polarisations (0.00 across c and 0.38 along c). The first transition at that point whose mean Kane energy is 1 eV or more lies 1.99 eV higher.", "The polarisations' onsets lie close together: their spread, from where one reaches 1 per μm to where all do, is 0.05 eV.", "Up to 9 eV, the mean ε₂, smoothed by 0.1 eV, has peaks of 1.3 at 3.2 eV, 9.4 at 5.4 eV, 8.1 at 6.5 eV and 9.5 at 7.5 eV.", "The mean index rises by 0.2044 from 656 to 486 nm, for an Abbe number of 7.6, which doesn't count, since the crystal absorbs at or near those wavelengths.", "Sunlight (AM1.5G) offers 7.6 mA/cm² above the band gap of 2.39 eV, of which a film 500 nm thick on a mirror, with no reflection at its front, absorbs 6.9. With only the radiative loss of a perfect absorber with that gap, a film's efficiency would be 13.2%.", "In a magnet one shift for all transitions is crude, and those within an ion's own shell, which colour many such crystals, are missing. With Np, spin–orbit coupling could lower the edge by anything from almost nothing to about 1.2 eV, and no value from this spectrum is corrected for that. If p, d or f levels of Np and Te form a band edge, spin–orbit coupling mixes them, which can brighten a weak or forbidden transition, though not one that parity forbids. r²SCAN misplaces the f levels of La and Np, so the transitions from or to them are unreliable."]}, "run_times": {"this_property": ["HSE06 single point with band energies, 2 runs (16 atoms, 32 k-points, bands at 1 k-point, spin-polarised): 3.6 to 8.8 min each on 16 vCPUs.", "PBEsol+U single point, 2 runs (16 atoms, 8 k-points, spin-polarised): 38 to 39 s each on 4 vCPUs (Intel Xeon).", "PBEsol+U search for the lowest filling of the orbitals (16 atoms, 8 k-points, spin-polarised, light settings): 3.1 min on 4 vCPUs (Intel Xeon).", "r²SCAN single point with independent-particle optics (16 atoms, 128 k-points, 113 empty bands, k·p interpolation between the k-points, spin-polarised): 59 min on 4 vCPUs (Intel Xeon).", "r²SCAN single point with independent-particle optics (16 atoms, 128 k-points, 1 k-point for the optics, 71 empty bands, spin-polarised): 1.9 min on 16 vCPUs (Intel Xeon).", "Together these used 8.0 vCPU-hours."]}}